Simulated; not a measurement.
{"formula": "C4H10N4Na2O7", "space_group": "P-1", "property": "electric field gradients and quadrupole couplings", "method": {"name": "r²SCAN+rVV10", "program": "dft", "known_error": "In our tests on 74 crystals, 83 quadrupole couplings of various elements lay typically 10% from the measured ones, and within 25% four times in five, though small ones can be far off."}, "notes": ["The gradients are for atoms at rest. Vzz is the tensor's principal value of largest size. A coupling is the size of eQVzz/h, for the isotope's tabulated quadrupole moment Q (Stone, IAEA, INDC(NDS)-0833, 2021). A site's number counts its element's sites in the structure's order.", "Our tests had no ²H, and no ¹⁴N in a molecule. Where water or a CH₃, NH₃ or NH₄ group turns, a measured coupling is an average, and can be far smaller.", "The remaining notes are on the crystal's structure and ground state.", "The gap in r²SCAN+rVV10 is typically 20 to 30% too narrow, by our tests."], "caution": "Some of these results are doubtful; see the notes after them.", "structure": {"cell": {"a": 6.521, "b": 8.377, "c": 9.575, "alpha": 93.59, "beta": 103.93, "gamma": 96.55}, "sites": [["Na", "2i", 0.1017, 0.363, 0.4069], ["Na", "2i", 0.2846, 0.0249, 0.596], ["C", "2i", -0.0127, 0.769, 0.0252], ["C", "2i", 0.19, 0.7713, 0.1435], ["C", "2i", 0.39, 0.8139, 0.0846], ["C", "2i", 0.3849, 0.7306, 0.9412], ["O", "2i", 0.02, 0.5402, 0.2244], ["O", "2i", 0.0722, 0.0791, 0.3665], ["O", "2i", 0.2143, 0.2876, 0.6422], ["O", "2i", 0.2371, 0.6356, 0.5532], ["O", "2i", 0.3408, 0.8749, 0.3903], ["O", "2i", 0.3738, 0.4238, 0.2871], ["O", "2i", 0.4692, 0.0811, 0.8514], ["N", "2i", 0.0628, 0.9875, 0.2526], ["N", "2i", 0.1923, 0.6109, 0.1986], ["N", "2i", 0.1993, 0.8857, 0.27], ["N", "2i", 0.3747, 0.5567, 0.2298], ["H", "2i", 0.0253, 0.3341, 0.053], ["H", "2i", -0.0082, 0.878, 0.9693], ["H", "2i", 0.1495, 0.2408, 0.9284], ["H", "2i", 0.1214, 0.3408, 0.692], ["H", "2i", 0.2789, 0.712, 0.4883], ["H", "2i", 0.2774, 0.787, 0.8584], ["H", "2i", 0.3577, 0.3325, 0.6975], ["H", "2i", 0.3714, 0.6137, 0.6167], ["H", "2i", 0.3211, 0.6031, 0.9311], ["H", "2i", 0.458, 0.2531, 0.0797]], "relaxed_in": "r²SCAN+rVV10", "starting_structure": "a measured one from the Crystallography Open Database"}, "values": {"sites": {"Na1": {"Vzz_1e21_V_per_m2": -0.94, "asymmetry": 0.48, "Vzz_axis": "at 59° to its shortest bond (to O)", "isotope": "23Na", "quadrupole_coupling_size_MHz": 2.36, "highest_NQR_line_MHz": 1.22}, "Na2": {"Vzz_1e21_V_per_m2": 0.92, "asymmetry": 0.74, "Vzz_axis": "at 48° to its shortest bond (to O)", "isotope": "23Na", "quadrupole_coupling_size_MHz": 2.3, "highest_NQR_line_MHz": 1.25}, "C1": {"Vzz_1e21_V_per_m2": 1.94, "asymmetry": 0.07}, "C2": {"Vzz_1e21_V_per_m2": -3.3, "asymmetry": 0.71}, "C3": {"Vzz_1e21_V_per_m2": 5.11, "asymmetry": 0.27}, "C4": {"Vzz_1e21_V_per_m2": 0.99, "asymmetry": 0.77}, "O1": {"Vzz_1e21_V_per_m2": 24.0, "asymmetry": 0.37, "isotope": "17O", "quadrupole_coupling_size_MHz": 14.8, "highest_NQR_line_MHz": 4.34}, "O2": {"Vzz_1e21_V_per_m2": 19.9, "asymmetry": 0.93, "isotope": "17O", "quadrupole_coupling_size_MHz": 12.3, "highest_NQR_line_MHz": 3.3}, "O3": {"Vzz_1e21_V_per_m2": -13.7, "asymmetry": 0.79, "isotope": "17O", "quadrupole_coupling_size_MHz": 8.46, "highest_NQR_line_MHz": 2.32}, "O4": {"Vzz_1e21_V_per_m2": -13.1, "asymmetry": 0.84, "isotope": "17O", "quadrupole_coupling_size_MHz": 8.09, "highest_NQR_line_MHz": 2.19}, "O5": {"Vzz_1e21_V_per_m2": 24.5, "asymmetry": 0.37, "isotope": "17O", "quadrupole_coupling_size_MHz": 15.1, "highest_NQR_line_MHz": 4.43}, "O6": {"Vzz_1e21_V_per_m2": 19.9, "asymmetry": 0.84, "isotope": "17O", "quadrupole_coupling_size_MHz": 12.3, "highest_NQR_line_MHz": 3.34}, "O7": {"Vzz_1e21_V_per_m2": -18.0, "asymmetry": 0.3, "isotope": "17O", "quadrupole_coupling_size_MHz": 11.2, "highest_NQR_line_MHz": 3.29}, "N1": {"Vzz_1e21_V_per_m2": -9.84, "asymmetry": 0.3, "isotope": "14N", "quadrupole_coupling_size_MHz": 4.86, "highest_NQR_line_MHz": 4.01}, "N2": {"Vzz_1e21_V_per_m2": -7.09, "asymmetry": 0.57, "isotope": "14N", "quadrupole_coupling_size_MHz": 3.5, "highest_NQR_line_MHz": 3.13}, "N3": {"Vzz_1e21_V_per_m2": -7.14, "asymmetry": 0.68, "isotope": "14N", "quadrupole_coupling_size_MHz": 3.53, "highest_NQR_line_MHz": 3.25}, "N4": {"Vzz_1e21_V_per_m2": -8.43, "asymmetry": 0.5, "isotope": "14N", "quadrupole_coupling_size_MHz": 4.16, "highest_NQR_line_MHz": 3.64}, "H1": {"Vzz_1e21_V_per_m2": 2.71, "asymmetry": 0.04, "isotope": "2H", "quadrupole_coupling_size_MHz": 0.187, "highest_NQR_line_MHz": 0.142}, "H2": {"Vzz_1e21_V_per_m2": 2.75, "asymmetry": 0.05, "isotope": "2H", "quadrupole_coupling_size_MHz": 0.19, "highest_NQR_line_MHz": 0.145}, "H3": {"Vzz_1e21_V_per_m2": 2.84, "asymmetry": 0.06, "isotope": "2H", "quadrupole_coupling_size_MHz": 0.196, "highest_NQR_line_MHz": 0.15}, "H4": {"Vzz_1e21_V_per_m2": 3.3, "asymmetry": 0.13, "isotope": "2H", "quadrupole_coupling_size_MHz": 0.228, "highest_NQR_line_MHz": 0.179}, "H5": {"Vzz_1e21_V_per_m2": 3.42, "asymmetry": 0.12, "isotope": "2H", "quadrupole_coupling_size_MHz": 0.236, "highest_NQR_line_MHz": 0.184}, "H6": {"Vzz_1e21_V_per_m2": 2.75, "asymmetry": 0.03, "isotope": "2H", "quadrupole_coupling_size_MHz": 0.19, "highest_NQR_line_MHz": 0.144}, "H7": {"Vzz_1e21_V_per_m2": 3.63, "asymmetry": 0.11, "isotope": "2H", "quadrupole_coupling_size_MHz": 0.251, "highest_NQR_line_MHz": 0.195}, "H8": {"Vzz_1e21_V_per_m2": 3.33, "asymmetry": 0.14, "isotope": "2H", "quadrupole_coupling_size_MHz": 0.23, "highest_NQR_line_MHz": 0.181}, "H9": {"Vzz_1e21_V_per_m2": 2.77, "asymmetry": 0.05, "isotope": "2H", "quadrupole_coupling_size_MHz": 0.191, "highest_NQR_line_MHz": 0.146}, "H10": {"Vzz_1e21_V_per_m2": 2.84, "asymmetry": 0.02, "isotope": "2H", "quadrupole_coupling_size_MHz": 0.196, "highest_NQR_line_MHz": 0.148}}}, "ground_state": {"method": "r²SCAN+rVV10", "program": "dft", "energy_above_hull_meV_per_atom": 426, "magnetic_order": "none"}, "notes_on_the_results": {"notes": ["Where the asymmetry is near 1, Vzz's sign and axis say little.", "The remaining notes are on the crystal's structure and ground state.", "The crystal's relaxation moved far from the starting structure.", "Its volume ends 6% smaller than in the measured structure from which it began. The calculation leaves out thermal and zero-point expansion."]}, "run_times": {"this_property": ["r²SCAN+rVV10 single point with electric field gradients (54 atoms, 90 k-points): 31 s on 16 vCPUs (AMD EPYC)."]}}